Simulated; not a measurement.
{"formula": "HfRhCuGa", "space_group": "F-43m", "property": "plasma frequency and Fermi velocity", "method": {"name": "r²SCAN", "program": "The DFT code and BoltzTraP2 26.3.1", "known_error": "In our tests on 28 metals, its plasma frequencies missed the measured ones by 13% in the median and were mostly too high, most of all in the magnets Fe and FeSn, at 1.7 and 2.6 times the measured."}, "notes": ["BoltzTraP2 interpolated the bands from 286 irreducible k-points. The sums over the Fermi surface are at 300 K, without spin–orbit coupling. The plasma frequency is Drude's, unscreened. All electrons are taken to have one mean free path λ, which isn't calculated. Correlations that make electrons heavier are left out."], "values": {"plasma_frequency_eV": 4.54, "rms_fermi_velocity_1e5_m_per_s": 4.71, "resistivity_times_mean_free_path_1e-16_ohm_m2": 11.4}, "structure": {"cell": {"a": 6.226}, "sites": [["Hf", "4a", 0, 0, 0], ["Rh", "4c", 0.25, 0.25, 0.25], ["Cu", "4d", 0.75, 0.75, 0.75], ["Ga", "4b", 0.5, 0.5, 0.5]], "relaxed_in": "r²SCAN", "starting_structure": "a calculated one from the Open Quantum Materials Database"}, "ground_state": {"method": "r²SCAN", "program": "dft", "energy_above_hull_meV_per_atom": 97, "magnetic_order": "none"}, "notes_on_the_results": {"notes": ["On their own k-mesh, these sums have 0.53 states per eV and atom at the Fermi level."]}, "run_times": {"this_property": ["r²SCAN single point with band energies, 5 runs (4 atoms, 9×9×9 k-mesh): from 8 s (bands at 56 k-points) to 20 s (bands at 320 k-points) on 4 vCPUs (AMD EPYC), summing to 69 s.", "BoltzTraP2, band interpolation and Boltzmann transport, 3 runs (4 atoms, 4 bands): from 6 s (120 irreducible k-points) to 7 s (286 irreducible k-points) on 4 vCPUs (Intel Xeon), summing to 20 s.", "Together these used 5.9 vCPU-minutes."]}}